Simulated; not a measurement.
{"formula": "C8H13CdCl2N5O4", "space_group": "P-1", "property": "point defect", "of": {"defect": "F on O's site", "site": ["O", "2i", 0.2163, 0.9242, 0.4087]}, "method": {"name": "r²SCAN+rVV10 supercell at one k-point, searched from several starting structures in PBEsol, corrected for its size, and set against HSE06's band edges", "program": "VASP 6.6.1, with our DFT code for the band edges and the permittivity, and pydefect 0.10.1 for the correction"}, "notes": ["Charges from +1 to −1 were calculated, in a supercell of 132 atoms whose images lie 9.6 Å apart. There, at one mean-value k-point, away from Γ, VASP relaxed 14 defect structures with PBEsol, and then, with r²SCAN+rVV10, the best at each charge that the defect held. A relaxation stops, often at its first step in the second functional, once it is predicted to gain under 4 meV more in the first or 8 meV in the second, and that gain is counted. One that runs out of steps may have up to 50 meV left. The size correction (after Kumagai and Oba) uses a static permittivity of 3.9 to 5.0 by axis. Of three sites it is on the one that is lowest at a charge of +1, by 1.00 and 1.73 eV in PBEsol. Its other charges were started only there, and on another site its levels may differ. Of the four sites that O has, only three were calculated.", "The remaining notes are on the crystal's structure and ground state.", "The gap in r²SCAN+rVV10 is typically 20 to 30% too narrow, by our tests."], "caution": "Some of these results are doubtful; see the notes after them.", "structure": {"cell": {"a": 7.259, "b": 7.752, "c": 12.328, "alpha": 85.18, "beta": 75.62, "gamma": 79.28}, "sites": [["Cd", "2i", 0.2238, 0.4909, 0.0576], ["C", "2i", 0.0335, 0.2093, 0.7803], ["C", "2i", 0.0781, 0.6003, 0.6139], ["C", "2i", 0.0795, 0.4342, 0.6707], ["C", "2i", 0.2013, 0.2907, 0.6156], ["C", "2i", 0.2748, 0.9697, 0.6735], ["C", "2i", 0.3164, 0.4438, 0.4617], ["C", "2i", 0.3818, 0.0933, 0.1494], ["C", "2i", 0.4223, 0.9597, 0.8266], ["O", "2i", 0.0215, 0.2554, 0.3536], ["O", "2i", 0.2163, 0.9242, 0.4087], ["O", "2i", 0.3087, 0.2703, 0.1816], ["O", "2i", 0.4489, 0.95, 0.7072], ["N", "2i", 0.024, 0.6204, 0.226], ["N", "2i", 0.1689, 0.1478, 0.687], ["N", "2i", 0.2031, 0.5934, 0.5087], ["N", "2i", 0.3218, 0.2873, 0.5143], ["N", "2i", 0.4287, 0.4596, 0.3578], ["H", "2i", 0.0154, 0.877, 0.1491], ["H", "2i", 0.1214, 0.0306, 0.4074], ["H", "2i", 0.1812, 0.8823, 0.7234], ["H", "2i", 0.2077, 0.7138, 0.4654], ["H", "2i", 0.1946, 0.2693, 0.2458], ["H", "2i", 0.2836, 0.0068, 0.1957], ["H", "2i", 0.3109, 0.9409, 0.585], ["H", "2i", 0.3397, 0.9633, 0.3774], ["H", "2i", 0.3271, 0.8681, 0.8693], ["H", "2i", 0.3589, 0.0932, 0.8532], ["H", "2i", 0.3927, 0.0845, 0.0601], ["H", "2i", 0.4029, 0.5684, 0.3087], ["H", "2i", 0.4716, 0.3467, 0.3156], ["Cl", "2i", 0.0318, 0.7177, 0.9451], ["Cl", "2i", 0.4901, 0.6517, 0.0994]], "relaxed_in": "r²SCAN+rVV10", "starting_structure": "a measured one from the Crystallography Open Database"}, "values": {"host_band_gap_eV": 4.45, "stable_charges": [1, -1], "further_charges_may_be_stable": true, "transition_levels": [{"charges": "+1/-1", "above_valence_band_eV": 2.17, "below_conduction_band_eV": 2.28}], "formation_energy_with_fermi_level_at_valence_band_top_eV": {"+1": -0.08, "-1": 4.26}, "formation_energy_with_fermi_level_in_mid_gap_eV": 2.03, "growth_for_these_energies": {"chemical_potentials_from_elements_at_0_K_eV": {"F": -3.44, "O": -2.29}, "in_equilibrium_with": ["the phases into which the crystal would decompose, in its place", "elemental C", "solid C₃H₆N₆", "solid NH₄CH₂O₂N from the Materials Project", "solid NH₄F from the Materials Project"]}}, "ground_state": {"method": "r²SCAN+rVV10", "program": "our DFT code", "energy_above_hull_meV_per_atom": 163, "magnetic_order": "none"}, "notes_on_the_results": {"notes": ["Aligned by the mean electrostatic potential, HSE06's valence-band top lies 0.39 eV below r²SCAN+rVV10's, and its conduction-band bottom 0.41 eV above r²SCAN+rVV10's, whose gap is 3.65 eV with the supercell's settings. Unless it is said below, a deep level stays put while those edges move, so its depth changes by that edge's shift.", "The level (+1/−1) is where those two charges cross, but the charge 0 may be stable between them, since the search for a trapped hole found only one that has at most a quarter of its orbital on any one atom, and whose depth this method can't give. Such a carrier can still be a small polaron that one atom shares with its neighbours. By r²SCAN or r²SCAN+rVV10, with the self-interaction taken out, most that we examined had over two thirds of their orbital on seven atoms. The charge of +1 may not be stable at all, since the state at a charge of 0 may lie lower.", "At a charge of +1, it has 1 H at 1.07 Å, where O had 2 H at 0.97 Å (of which 1 H is now 1.61 Å away), and lies 0.3 Å off the site, and one H atom has moved 0.8 Å away from the defect's site. At a charge of −1, it has 1 H at 1.17 Å, where O had 2 H at 0.97 Å (of which 2 H are now 2.03 to 2.77 Å away), and lies 1.3 Å off the site, and one H atom has moved 1.5 Å off its site.", "By these energies the crystal can't form from Cl₂, H₂, N₂ and O₂ at 1000 K and 1 bar (−1.20 eV for Cl, −0.71 eV for H, −1.03 eV for N and −1.10 eV for O), so, of the growths that its competing phases allow, the one that needs the least of those gases is taken, whether or not it is the best. These energies put the crystal 162 meV per atom above its competing phases of other formulas, so it is taken as level with them, which narrows the chemical potentials' range or fixes them.", "These further numbers aren't settled. A state at a charge of 0 isn't counted, since a carrier might trap itself more deeply. If it is counted, then by r²SCAN+rVV10's own states, at +1, 0 and −1, the metastable (0/−1) lies 1.55 eV above the valence-band top. At a charge of 0 the search for a trapped hole found one that is bound by 1.64 eV, but only 20% of it lies on its leading atom. The distortion that traps the hole costs 0.56 eV, so that its light would peak at 2.25 eV.", "With the Fermi level less than 0.08 eV above the valence-band top, or less than 0.19 eV below the conduction-band bottom, its energy is below zero, so it would form until it had pushed the Fermi level back. No growth is in equilibrium with so unstable a crystal. Its own atoms' chemical potentials are on average 0.16 eV higher than those that are used, and one element's may be many times that, which would shift the formation energies, but not the levels.", "Only the nearest neighbours are listed, so longer bonds may be left out. HSE06 often makes so wide a gap too narrow, by a few tenths of an eV or, in the widest, by over 2 eV, so levels may lie further from one edge or both than is given, and one just inside the true gap may be missed. The edges' error also passes into the formation energies of charged states, and of those with a shallow or localised carrier."], "on_the_method": {"known_error": "Twenty donors' levels were 0.15 eV from measured ones on average, but the seven deeper than 0.1 eV were 0.4 off and the worst 1.4; formation energies were 0.5 eV off for Schottky and Frenkel pairs, nearly all in halides, and a like calculation of neutral oxygen vacancies was 0.8 eV off."}}, "run_times": {"this_property": ["Our DFT code, r²SCAN single point, 2 runs (66 atoms): 11 s (18 k-points) and 28 s (75 k-points) on 16 vCPUs (AMD EPYC).", "Our DFT code, r²SCAN single point with band energies, 3 runs (66 atoms): from 13 s (18 k-points, bands at 15 k-points) to 38 s (18 k-points, bands at 94 k-points) on 16 vCPUs, summing to 84 s.", "Our DFT code, HSE06 single point (66 atoms, 12 k-points): 2.3 min on 32 vCPUs (Intel Xeon).", "Our DFT code, r²SCAN DFPT Γ-point phonons, permittivity and Born charges with their ground state (66 atoms, 18 k-points, further k-points of its own for the field's response): 6.0 min on 16 vCPUs (Intel Xeon).", "pydefect, finite-size charge corrections, 33 runs: 2 to 11 s each on 4 vCPUs, summing to 2.3 min.", "Its runs, timed or not, include those on the perfect crystal, and any on an element, but not those behind its hull of competing phases."]}}